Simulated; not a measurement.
{"formula": "MgNi3P2", "space_group": "C2/m", "property": "relaxed structure and formation energy", "method": {"name": "r²SCAN", "program": "dft", "known_error": "On compounds other than oxides and halides in our tests, it missed measured formation enthalpies by 0.06 eV per atom and volumes by 1.6% on average. Its competing phases and elements may have used any of our builds. Put on one zero, their energies agreed within 0.13 meV per atom in nine of ten, but about one magnetic run in fifty ended in another state."}, "notes": ["A learned potential took the relaxation's first steps, and DFT finished it. No distortion of lower symmetry was looked for, except any that an order of spins or orbitals brings, so the crystal may be unstable against one.", "The hull is built from a list of measured and predicted phases of these elements, in the same method. Most of those were relaxed by a learned potential and then loosely by DFT, which in a few left the potential's cell as it was.", "In our tests the cohesive energies of 22 transition metals missed by 0.4 eV per atom on average, and a compound carries its elements' errors in proportion.", "The states at the Fermi level are averaged over about 0.1 eV.", "A label such as Mg1 counts that element's sites, in the structure's order.", "The formation energy is relative to hcp Mg, ferromagnetic fcc Ni and black P (measured enthalpies usually start from red P or else from white P, which lies higher).", "Our list of phases has no other structure of this formula, so none was compared."], "values": {"formation_energy_eV_per_atom": -0.609, "energy_above_hull_meV_per_atom": 0, "cohesive_energy_eV_per_atom": 4.35, "band_gap_eV": 0.0, "states_at_fermi_level_per_eV_per_atom": 0.43, "unenhanced_sommerfeld_coefficient_mJ_per_K2_per_mol_of_atoms": 1.01, "density_g_per_cm3": 5.83, "volume_Å3_per_atom": 12.46, "magnetic_order": "none", "dimensions_of_bonding": 3, "is_polar": false, "nearest_neighbours_Å": {"Ni–P": 2.14, "Mg–P": 2.69, "Mg–Ni": 2.73}, "neighbours": {"Mg1": "6 Ni (4 at 2.73 and 2 at 2.80 Å) and 6 P (4 at 2.82 and 2 at 2.84 Å) [MgP₆ octahedron, angles 78 to 102°]", "Mg2": "6 P (2 at 2.69, 2 at 2.77 and 2 at 2.87 Å) and 5 Ni (2 at 2.82, 1 at 2.85 and 2 at 2.92 Å) [MgP₆ trigonal prism]", "Ni1": "4 P (2 at 2.19 and 2 at 2.44 Å) and 4 Ni at 2.57 Å", "Ni2": "4 P (2 at 2.22 and 2 at 2.34 Å), 5 Ni (3 at 2.54 and 2 at 2.57 Å) and 2 Mg at 2.80 and 2.85 Å", "Ni3": "4 P (1 at 2.14, 1 at 2.20 and 2 at 2.34 Å) and 5 Ni (1 at 2.54, 2 at 2.62 and 2 at 2.63 Å) [NiP₄ tetrahedron, angles 98 to 121°]", "Ni4": "4 P (1 at 2.21, 1 at 2.23 and 2 at 2.30 Å) and 3 Ni (1 at 2.50 and 2 at 2.64 Å) [NiP₄ tetrahedron, angles 101 to 113°]", "Ni5": "4 P (1 at 2.25, 2 at 2.29 and 1 at 2.41 Å), 5 Ni (1 at 2.50, 2 at 2.54 and 2 at 2.63 Å) and 2 Mg at 2.73 Å", "P1": "6 Ni at 2.20 to 2.30 Å and 3 Mg (1 at 2.84 and 2 at 2.87 Å)", "P2": "7 Ni at 2.14 to 2.34 Å and 2 Mg at 2.77 Å", "P3": "5 Ni at 2.22 to 2.44 Å and 4 Mg (2 at 2.69 and 2 at 2.82 Å)"}, "shortest_distances_of_other_pairs_Å": {"Mg–Mg": 3.54}, "lowest_mixture_of_other_formulas": [{"formula": "Mg2Ni12P7", "space_group": "P-6", "share_of_atoms": 0.609, "formation_energy_eV_per_atom": -0.577, "structure_is_by_analogy": true}, {"formula": "Mg2Ni7P4", "space_group": "Pmn2_1", "share_of_atoms": 0.283, "formation_energy_eV_per_atom": -0.593, "structure_is_by_analogy": true}, {"formula": "Mg3P2", "space_group": "Ia-3", "share_of_atoms": 0.109, "formation_energy_eV_per_atom": -0.824, "structure_is_from": "the Materials Project"}], "energy_above_that_mixture_meV_per_atom": -1}, "structure": {"cell": {"a": 14.781, "b": 3.536, "c": 8.975, "beta": 107.04}, "sites": [["Mg", "2a", 0, 0, 0], ["Mg", "4i", 0.1529, 0, 0.6971], ["Ni", "2d", 0, 0.5, 0.5], ["Ni", "4i", 0.0434, 0, 0.3249], ["Ni", "4i", 0.2223, 0, 0.3884], ["Ni", "4i", 0.3191, 0, 0.035], ["Ni", "4i", 0.3815, 0, 0.8042], ["P", "4i", 0.1993, 0, 0.135], ["P", "4i", 0.3624, 0, 0.5463], ["P", "4i", 0.4593, 0, 0.2164]], "relaxed_in": "r²SCAN", "before_relaxation": {"source": "a calculated one from the Alexandria database", "space_group": "C2/m", "cell": {"a": 14.889, "b": 3.569, "c": 9.066, "beta": 107.12}, "sites": [["Mg", "2a", 0, 0, 0], ["Mg", "4i", 0.1531, 0, 0.6966], ["Ni", "2d", 0, 0.5, 0.5], ["Ni", "4i", 0.0425, 0, 0.3248], ["Ni", "4i", 0.2222, 0, 0.3877], ["Ni", "4i", 0.3189, 0, 0.0349], ["Ni", "4i", 0.3819, 0, 0.8053], ["P", "4i", 0.1987, 0, 0.134], ["P", "4i", 0.3626, 0, 0.5473], ["P", "4i", 0.4589, 0, 0.2159]]}}, "notes_on_the_results": {"notes": ["Through its 6 P, Mg1 shares edges with 4 Mg and 10 Ni, and corners with 8 Mg (Mg–P–Mg 139 to 152°) and 12 Ni. Through its 6 P, Mg2 shares faces with 2 Mg, edges with 1 Mg and 11 Ni, and corners with 4 Mg (Mg–P–Mg 139 to 152°) and 14 Ni. Through its 4 P, each Ni shares edges with 3 to 5 Mg and 3 to 7 Ni, and corners with 3 to 6 Mg and 6 to 13 Ni (Ni–P–Ni 98 to 142°).", "The relaxed crystal is itself among the listed phases, one from Alexandria.", "No lower state came from starting with parallel or opposed spins."]}, "run_times": {"relaxation_and_ground_state": ["The learned potential PET-OMat, first guess at the structure, which DFT may not use (18 atoms): 13 s on 4 vCPUs (AMD EPYC).", "r²SCAN single point, 12 runs: from 13 s (18 atoms, 144 k-points, light settings) to 6.9 min (36 atoms, 72 k-points, spin-polarised, light settings) on 4 vCPUs, summing to 18 min.", "r²SCAN relaxation (18 atoms, 192 k-points, 6 steps): 65 s on 4 vCPUs (Intel Xeon 6975P-C).", "r²SCAN single point with band energies (18 atoms, 240 k-points, bands at 264 k-points): 1.8 min on 4 vCPUs (Intel Xeon 6975P-C).", "Together these used 84 vCPU-minutes."]}}